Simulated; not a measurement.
{"material": "amorphous Nb₀.₉Sc₀.₁O₂.₄ on 4H-SiC", "family": "amorphous insulators on GaN and silicon carbide", "design": {"channel": "4H-SiC", "host": "Nb", "guest": "Sc", "share": 0.1, "nitrogen": 0}, "what": "one periodic stack of amorphous Nb₀.₉Sc₀.₁O₂.₄ and 4H-SiC(0001), with two interfaces", "formula": "Nb25Sc3C120H24O79Si120", "method": "Quenched from the melt with the learned potential PET-MAD, and partly relaxed in r²SCAN with the channel's inner planes held. The barriers use this stack's line-up, HSE06 edges for the channel, and dielectric-dependent PBE0 edges for the vibrating glass. The channel is two mirrored halves, whose backs are capped with hydrogen and face each other across a gap.", "check_against_measurements": {"summary": "Barriers for holes were compared with 18 photoemission values from three groups, mostly of simple oxides on GaN. A change of insulator within one group's values was 0.63 eV off, against 1.03 eV for predicting no change, but among the metal oxides alone it was hardly better than predicting no change. Barriers for electrons failed the same check (1.6 eV off, no better than no change), and oxynitrides, the interface's own dipole and the other properties are unchecked.", "properties": {"barrier for holes": {"bar": "missed, with an error in a change of 0.63 eV, where 0.5 was allowed and predicting no change gives 1.03", "least_change_taken_as_resolved": "0.65 eV"}}, "failed": {"barrier for electrons": "an error in a change of 1.63 eV, against a bar of 0.50 and 1.60 for predicting no change"}}, "known_limit": "Against 12 measured cases on GaN and SiC, ten of this method's conduction edges were within about 0.8 eV, as often high as low. MgO's was about 3 eV too low, and that of an oxide of Al and Ti 1.5 eV too high. So a change in the barrier for electrons between insulators was no better than predicting none.", "caveats": ["By our own rule, a cell is partly crystallised if its cations' strongest Bragg peak is over half a perfect crystal's. Glassy ones have 0.15 to 0.4 of it, and some lie between.", "The hybrid's gaps of these glasses can miss those of real films by about 2 eV either way. Silica's is 9.9 eV against a measured 8.9 (Afanas'ev and Stesmans, 2000), and MgO's barriers on GaN are 2.3 eV for holes and 0.1 for electrons, against a measured 1.2 and 2.8 (Supardan and colleagues, 2019)."], "quench_ps": 13.8, "partly_crystallised": false, "strongest_bragg_peak_of_the_cations": 0.336, "barriers_ev": {"electrons": 0.166, "holes": 2.125}, "r2scan_gap_at_one_k_point_ev": 2.182, "largest_force_left_ev_angstrom": 0.264, "structure_from_learned_potential": {"lattice_angstrom": [[9.228, 5.328, 0.0], [-9.228, 5.328, 0.0], [0.0, 0.0, 50.103]], "sites_fractional": [["Si", 0.0004, 0.5037, 0.5467], ["Si", 0.169, 0.8422, 0.5483], ["Si", 0.9963, 0.0027, 0.5471], ["Si", 0.1697, 0.3421, 0.5475], ["Si", 0.3356, 0.6717, 0.5467], ["Si", 0.3361, 0.1703, 0.548], ["Si", 0.4985, 0.5056, 0.5473], ["Si", 0.6664, 0.84, 0.5472], ["Si", 0.4989, 0.0027, 0.5465], ["Si", 0.6696, 0.3405, 0.5462], ["Si", 0.833, 0.6702, 0.5462], ["Si", 0.8339, 0.1697, 0.5465], ["C", 0.1674, 0.6723, 0.5357], ["C", 0.3337, 0.0045, 0.5342], ["C", 0.1676, 0.1711, 0.5361], ["C", 0.3337, 0.505, 0.5337], ["C", 0.5002, 0.8371, 0.5339], ["C", 0.5003, 0.338, 0.5351], ["C", 0.6668, 0.6717, 0.535], ["C", 0.8326, 0.0034, 0.5336], ["C", 0.6669, 0.1707, 0.5348], ["C", 0.836, 0.5053, 0.5334], ["C", 0.0008, 0.8374, 0.535], ["C", 0.0011, 0.3375, 0.5348], ["Si", 0.1668, 0.6679, 0.4972], ["Si", 0.3331, 0.0006, 0.4968], ["Si", 0.1669, 0.1675, 0.4974], ["Si", 0.3334, 0.5008, 0.4966], ["Si", 0.5001, 0.8338, 0.4966], ["Si", 0.4996, 0.3339, 0.4971], ["Si", 0.6664, 0.6675, 0.497], ["Si", 0.833, 0.0003, 0.4965], ["Si", 0.6665, 0.1671, 0.4969], ["Si", 0.8339, 0.5009, 0.4963], ["Si", 0.0003, 0.8341, 0.497], ["Si", 0.0003, 0.334, 0.4969], ["C", 0.1667, 0.5, 0.4843], ["C", 0.3333, 0.8333, 0.4843], ["C", 0.1667, 1.0, 0.4843], ["C", 0.3333, 0.3333, 0.4843], ["C", 0.5, 0.6667, 0.4843], ["C", 0.5, 0.1667, 0.4843], ["C", 0.6667, 0.5, 0.4843], ["C", 0.8333, 0.8333, 0.4843], ["C", 0.6667, 1.0, 0.4843], ["C", 0.8333, 0.3333, 0.4843], ["C", 0.0, 0.6667, 0.4843], ["C", 0.0, 0.1667, 0.4843], ["Si", 0.1667, 0.5, 0.4465], ["Si", 0.3333, 0.8333, 0.4465], ["Si", 0.1667, 1.0, 0.4465], ["Si", 0.3333, 0.3333, 0.4465], ["Si", 0.5, 0.6667, 0.4465], ["Si", 0.5, 0.1667, 0.4465], ["Si", 0.6667, 0.5, 0.4465], ["Si", 0.8333, 0.8333, 0.4465], ["Si", 0.6667, 1.0, 0.4465], ["Si", 0.8333, 0.3333, 0.4465], ["Si", 0.0, 0.6667, 0.4465], ["Si", 0.0, 0.1667, 0.4465], ["C", 0.1667, 0.6667, 0.4339], ["C", 0.3333, 0.0, 0.4339], ["C", 0.1667, 0.1667, 0.4339], ["C", 0.3333, 0.5, 0.4339], ["C", 0.5, 0.8333, 0.4339], ["C", 0.5, 0.3333, 0.4339], ["C", 0.6667, 0.6667, 0.4339], ["C", 0.8333, 0.0, 0.4339], ["C", 0.6667, 0.1667, 0.4339], ["C", 0.8333, 0.5, 0.4339], ["C", 0.0, 0.8333, 0.4339], ["C", 0.0, 0.3333, 0.4339], ["Si", 0.1667, 0.6667, 0.3962], ["Si", 0.3333, 0.0, 0.3962], ["Si", 0.1667, 0.1667, 0.3962], ["Si", 0.3333, 0.5, 0.3962], ["Si", 0.5, 0.8333, 0.3962], ["Si", 0.5, 0.3333, 0.3962], ["Si", 0.6667, 0.6667, 0.3962], ["Si", 0.8333, 0.0, 0.3962], ["Si", 0.6667, 0.1667, 0.3962], ["Si", 0.8333, 0.5, 0.3962], ["Si", 0.0, 0.8333, 0.3962], ["Si", 0.0, 0.3333, 0.3962], ["C", 1.0, 0.5, 0.3837], ["C", 0.1667, 0.8333, 0.3837], ["C", 0.0, 0.0, 0.3837], ["C", 0.1667, 0.3333, 0.3837], ["C", 0.3333, 0.6667, 0.3837], ["C", 0.3333, 0.1667, 0.3837], ["C", 0.5, 0.5, 0.3837], ["C", 0.6667, 0.8333, 0.3837], ["C", 0.5, 1.0, 0.3837], ["C", 0.6667, 0.3333, 0.3837], ["C", 0.8333, 0.6667, 0.3837], ["C", 0.8333, 0.1667, 0.3837], ["Si", 1.0, 0.5, 0.3459], ["Si", 0.1667, 0.8333, 0.3459], ["Si", 0.0, 0.0, 0.3459], ["Si", 0.1667, 0.3333, 0.3459], ["Si", 0.3333, 0.6667, 0.3459], ["Si", 0.3333, 0.1667, 0.3459], ["Si", 0.5, 0.5, 0.3459], ["Si", 0.6667, 0.8333, 0.3459], ["Si", 0.5, 1.0, 0.3459], ["Si", 0.6667, 0.3333, 0.3459], ["Si", 0.8333, 0.6667, 0.3459], ["Si", 0.8333, 0.1667, 0.3459], ["C", 0.1667, 0.6667, 0.3334], ["C", 0.3333, 0.0, 0.3334], ["C", 0.1667, 0.1667, 0.3334], ["C", 0.3333, 0.5, 0.3334], ["C", 0.5, 0.8333, 0.3334], ["C", 0.5, 0.3333, 0.3334], ["C", 0.6667, 0.6667, 0.3334], ["C", 0.8333, 0.0, 0.3334], ["C", 0.6667, 0.1667, 0.3334], ["C", 0.8333, 0.5, 0.3334], ["C", 0.0, 0.8333, 0.3334], ["C", 0.0, 0.3333, 0.3334], ["H", 0.1667, 0.6667, 0.312], ["H", 0.3333, 0.0, 0.312], ["H", 0.1667, 0.1667, 0.312], ["H", 0.3333, 0.5, 0.312], ["H", 0.5, 0.8333, 0.312], ["H", 0.5, 0.3333, 0.312], ["H", 0.6667, 0.6667, 0.312], ["H", 0.8333, 0.0, 0.312], ["H", 0.6667, 0.1667, 0.312], ["H", 0.8333, 0.5, 0.312], ["H", 0.0, 0.8333, 0.312], ["H", 0.0, 0.3333, 0.312], ["Si", 0.9988, 0.502, 0.9999], ["Si", 0.1674, 0.8326, 0.9999], ["Si", 0.0056, 0.0024, 0.9997], ["Si", 0.1694, 0.3362, 0.001], ["Si", 0.3318, 0.6716, 0.9991], ["Si", 0.3357, 0.1682, 0.0006], ["Si", 0.505, 0.5056, 0.9991], ["Si", 0.6672, 0.8321, 0.0022], ["Si", 0.5034, 0.9991, 0.0003], ["Si", 0.6624, 0.3302, 0.9974], ["Si", 0.833, 0.6639, 0.0008], ["Si", 0.8302, 0.1609, 0.9992], ["C", 0.1652, 0.6663, 0.0132], ["C", 0.3355, 0.0004, 0.0121], ["C", 0.1693, 0.1689, 0.0132], ["C", 0.3363, 0.5045, 0.0114], ["C", 0.5007, 0.833, 0.0133], ["C", 0.5009, 0.3364, 0.0119], ["C", 0.6689, 0.6669, 0.0134], ["C", 0.8364, 0.9993, 0.0126], ["C", 0.6676, 0.1675, 0.012], ["C", 0.8299, 0.4963, 0.0122], ["C", 0.0004, 0.833, 0.0121], ["C", 0.9988, 0.3324, 0.0111], ["Si", 0.1664, 0.6666, 0.0503], ["Si", 0.3339, 0.0, 0.0501], ["Si", 0.1672, 0.167, 0.0505], ["Si", 0.3342, 0.5011, 0.0498], ["Si", 0.4997, 0.8332, 0.0505], ["Si", 0.5005, 0.3342, 0.0498], ["Si", 0.6669, 0.6663, 0.0507], ["Si", 0.8341, 0.0001, 0.0503], ["Si", 0.6669, 0.1672, 0.0498], ["Si", 0.8323, 0.4989, 0.0499], ["Si", 0.0, 0.8332, 0.05], ["Si", 0.9994, 0.333, 0.0498], ["C", 0.1667, 0.5, 0.0627], ["C", 0.3333, 0.8333, 0.0627], ["C", 0.1667, 1.0, 0.0627], ["C", 0.3333, 0.3333, 0.0627], ["C", 0.5, 0.6667, 0.0627], ["C", 0.5, 0.1667, 0.0627], ["C", 0.6667, 0.5, 0.0627], ["C", 0.8333, 0.8333, 0.0627], ["C", 0.6667, 1.0, 0.0627], ["C", 0.8333, 0.3333, 0.0627], ["C", 0.0, 0.6667, 0.0627], ["C", 0.0, 0.1667, 0.0627], ["Si", 0.1667, 0.5, 0.1005], ["Si", 0.3333, 0.8333, 0.1005], ["Si", 0.1667, 1.0, 0.1005], ["Si", 0.3333, 0.3333, 0.1005], ["Si", 0.5, 0.6667, 0.1005], ["Si", 0.5, 0.1667, 0.1005], ["Si", 0.6667, 0.5, 0.1005], ["Si", 0.8333, 0.8333, 0.1005], ["Si", 0.6667, 1.0, 0.1005], ["Si", 0.8333, 0.3333, 0.1005], ["Si", 0.0, 0.6667, 0.1005], ["Si", 0.0, 0.1667, 0.1005], ["C", 0.1667, 0.6667, 0.1131], ["C", 0.3333, 0.0, 0.1131], ["C", 0.1667, 0.1667, 0.1131], ["C", 0.3333, 0.5, 0.1131], ["C", 0.5, 0.8333, 0.1131], ["C", 0.5, 0.3333, 0.1131], ["C", 0.6667, 0.6667, 0.1131], ["C", 0.8333, 0.0, 0.1131], ["C", 0.6667, 0.1667, 0.1131], ["C", 0.8333, 0.5, 0.1131], ["C", 0.0, 0.8333, 0.1131], ["C", 0.0, 0.3333, 0.1131], ["Si", 0.1667, 0.6667, 0.1508], ["Si", 0.3333, 0.0, 0.1508], ["Si", 0.1667, 0.1667, 0.1508], ["Si", 0.3333, 0.5, 0.1508], ["Si", 0.5, 0.8333, 0.1508], ["Si", 0.5, 0.3333, 0.1508], ["Si", 0.6667, 0.6667, 0.1508], ["Si", 0.8333, 0.0, 0.1508], ["Si", 0.6667, 0.1667, 0.1508], ["Si", 0.8333, 0.5, 0.1508], ["Si", 0.0, 0.8333, 0.1508], ["Si", 0.0, 0.3333, 0.1508], ["C", 1.0, 0.5, 0.1632], ["C", 0.1667, 0.8333, 0.1632], ["C", 0.0, 0.0, 0.1632], ["C", 0.1667, 0.3333, 0.1632], ["C", 0.3333, 0.6667, 0.1632], ["C", 0.3333, 0.1667, 0.1632], ["C", 0.5, 0.5, 0.1632], ["C", 0.6667, 0.8333, 0.1632], ["C", 0.5, 1.0, 0.1632], ["C", 0.6667, 0.3333, 0.1632], ["C", 0.8333, 0.6667, 0.1632], ["C", 0.8333, 0.1667, 0.1632], ["Si", 1.0, 0.5, 0.201], ["Si", 0.1667, 0.8333, 0.201], ["Si", 0.0, 0.0, 0.201], ["Si", 0.1667, 0.3333, 0.201], ["Si", 0.3333, 0.6667, 0.201], ["Si", 0.3333, 0.1667, 0.201], ["Si", 0.5, 0.5, 0.201], ["Si", 0.6667, 0.8333, 0.201], ["Si", 0.5, 1.0, 0.201], ["Si", 0.6667, 0.3333, 0.201], ["Si", 0.8333, 0.6667, 0.201], ["Si", 0.8333, 0.1667, 0.201], ["C", 0.1667, 0.6667, 0.2136], ["C", 0.3333, 0.0, 0.2136], ["C", 0.1667, 0.1667, 0.2136], ["C", 0.3333, 0.5, 0.2136], ["C", 0.5, 0.8333, 0.2136], ["C", 0.5, 0.3333, 0.2136], ["C", 0.6667, 0.6667, 0.2136], ["C", 0.8333, 0.0, 0.2136], ["C", 0.6667, 0.1667, 0.2136], ["C", 0.8333, 0.5, 0.2136], ["C", 0.0, 0.8333, 0.2136], ["C", 0.0, 0.3333, 0.2136], ["H", 0.1667, 0.6667, 0.235], ["H", 0.3333, 0.0, 0.235], ["H", 0.1667, 0.1667, 0.235], ["H", 0.3333, 0.5, 0.235], ["H", 0.5, 0.8333, 0.235], ["H", 0.5, 0.3333, 0.235], ["H", 0.6667, 0.6667, 0.235], ["H", 0.8333, 0.0, 0.235], ["H", 0.6667, 0.1667, 0.235], ["H", 0.8333, 0.5, 0.235], ["H", 0.0, 0.8333, 0.235], ["H", 0.0, 0.3333, 0.235], ["O", 0.179, 0.3345, 0.9676], ["O", 0.4836, 0.8386, 0.9262], ["Nb", 0.8457, 0.5172, 0.5997], ["O", 0.4682, 0.6861, 0.622], ["O", 0.3813, 0.3781, 0.6241], ["O", 0.7655, 0.4355, 0.734], ["O", 0.641, 0.3181, 0.9653], ["O", 0.2078, 0.4838, 0.6359], ["O", 0.8397, 0.1628, 0.5791], ["O", 0.6059, 0.2745, 0.7761], ["O", 0.5089, 0.9872, 0.9676], ["Nb", 0.0223, 0.062, 0.6566], ["O", 0.507, 0.3539, 0.6754], ["O", 0.0073, 0.3712, 0.6815], ["Nb", 0.7959, 0.7697, 0.8881], ["O", 0.5438, 0.0141, 0.7531], ["O", 0.178, 0.8661, 0.5809], ["O", 0.7392, 0.3371, 0.6818], ["O", 0.8295, 0.6577, 0.5793], ["Nb", 0.6917, 0.2551, 0.8103], ["O", 0.8073, 0.125, 0.9671], ["O", 0.9454, 0.6627, 0.6293], ["Nb", 0.6777, 0.4595, 0.706], ["O", 0.1699, 0.2942, 0.8742], ["O", 0.9926, 0.165, 0.6257], ["O", 0.3416, 0.1602, 0.5808], ["Nb", 0.4858, 0.6615, 0.7224], ["O", 0.8581, 0.89, 0.6327], ["O", 0.6612, 0.1312, 0.9225], ["Nb", 0.184, 0.1936, 0.9469], ["O", 0.3213, 0.5543, 0.6964], ["Nb", 0.4685, 0.8696, 0.7845], ["Sc", 0.5146, 0.2217, 0.9326], ["Nb", 0.9598, 0.6099, 0.938], ["O", 0.1827, 0.2428, 0.6706], ["O", 0.3345, 0.291, 0.9217], ["Nb", 0.6281, 0.205, 0.7443], ["O", 0.1614, 0.0247, 0.6288], ["Sc", 0.6423, 0.1346, 0.8818], ["Nb", 0.5455, 0.3876, 0.639], ["O", 0.3038, 0.9964, 0.684], ["Nb", 0.6656, 0.9864, 0.9415], ["O", 0.9914, 0.5135, 0.9676], ["O", 0.4679, 0.76, 0.8183], ["Nb", 0.6466, 0.4173, 0.8599], ["O", 0.3321, 0.1734, 0.9676], ["O", 0.8075, 0.6236, 0.6859], ["O", 0.4947, 0.9398, 0.8678], ["Nb", 0.4735, 0.1337, 0.6772], ["Nb", 0.8507, 0.0305, 0.6038], ["O", 0.5657, 0.5354, 0.7226], ["O", 0.6117, 0.8123, 0.706], ["Nb", 0.4858, 0.7747, 0.8552], ["O", 0.603, 0.0587, 0.6794], ["O", 0.4791, 0.425, 0.8616], ["O", 0.0316, 0.1518, 0.9215], ["O", 0.8861, 0.0863, 0.676], ["O", 0.0332, 0.023, 0.9674], ["O", 0.3579, 0.013, 0.9271], ["Nb", 0.2912, 0.0127, 0.6082], ["O", 0.187, 0.3729, 0.5799], ["O", 0.457, 0.1676, 0.6377], ["O", 0.5801, 0.2837, 0.8929], ["O", 0.7929, 0.6156, 0.8704], ["O", 0.7493, 0.8819, 0.9222], ["O", 0.698, 0.2612, 0.8507], ["Nb", 0.8549, 0.728, 0.6524], ["O", 0.4841, 0.512, 0.5795], ["O", 0.6642, 0.8246, 0.9691], ["O", 0.8621, 0.4647, 0.9176], ["O", 0.3472, 0.6756, 0.5796], ["Nb", 0.1897, 0.423, 0.6712], ["O", 0.9644, 0.9408, 0.8777], ["O", 0.9728, 0.9969, 0.5794], ["O", 0.6574, 0.5961, 0.6417], ["Nb", 0.7999, 0.2022, 0.689], ["O", 0.6898, 0.3638, 0.5783], ["Nb", 0.6827, 0.6869, 0.9438], ["O", 0.7224, 0.397, 0.627], ["O", 0.8675, 0.3162, 0.8015], ["O", 0.665, 0.8588, 0.5798], ["O", 0.1685, 0.8298, 0.9675], ["O", 0.8245, 0.6558, 0.9675], ["O", 0.66, 0.4244, 0.8235], ["O", 0.3575, 0.8879, 0.6239], ["O", 0.1458, 0.7025, 0.9209], ["O", 0.7914, 0.198, 0.7252], ["Nb", 0.3148, 0.8336, 0.9405], ["O", 0.9891, 0.5013, 0.5802], ["O", 0.3245, 0.6909, 0.9674], ["Sc", 0.3684, 0.4436, 0.8898], ["O", 0.5333, 0.5361, 0.9664], ["O", 0.667, 0.795, 0.866], ["Nb", 0.3365, 0.5059, 0.6043], ["O", 0.2985, 0.8427, 0.7858], ["O", 0.4875, 0.9912, 0.579], ["Nb", 0.0028, 0.1378, 0.8849], ["O", 0.8426, 0.1472, 0.8784], ["O", 0.3599, 0.6148, 0.8745], ["O", 0.5193, 0.2239, 0.7161], ["O", 0.6727, 0.9952, 0.6224], ["O", 0.5911, 0.0485, 0.8055], ["O", 0.8625, 0.7239, 0.922], ["Nb", 0.4998, 0.8602, 0.6067], ["O", 0.9955, 0.8938, 0.6735], ["O", 0.4625, 0.7246, 0.7565], ["O", 0.5864, 0.6018, 0.9123]]}, "structure_after_r2scan": {"lattice_angstrom": [[9.228, 5.328, 0.0], [-9.228, 5.328, 0.0], [0.0, 0.0, 50.103]], "sites_fractional": [["Si", 0.9994, 0.4992, 0.5464], ["Si", 0.1677, 0.8367, 0.5476], ["Si", 0.9954, 0.9977, 0.5469], ["Si", 0.1688, 0.3374, 0.5472], ["Si", 0.3349, 0.6669, 0.5468], ["Si", 0.3352, 0.1651, 0.5479], ["Si", 0.4979, 0.5007, 0.5471], ["Si", 0.6654, 0.8352, 0.5469], ["Si", 0.4975, 0.998, 0.5468], ["Si", 0.6678, 0.3359, 0.546], ["Si", 0.8324, 0.6657, 0.5463], ["Si", 0.8335, 0.165, 0.5469], ["C", 0.1668, 0.6678, 0.5356], ["C", 0.3331, 0.0002, 0.5341], ["C", 0.1667, 0.1668, 0.5361], ["C", 0.3333, 0.501, 0.5337], ["C", 0.4993, 0.8333, 0.534], ["C", 0.499, 0.3336, 0.5349], ["C", 0.6663, 0.6675, 0.5351], ["C", 0.8319, 0.9995, 0.5337], ["C", 0.6662, 0.1665, 0.5352], ["C", 0.8348, 0.5012, 0.5334], ["C", 0.9997, 0.8331, 0.5349], ["C", 1.0, 0.3331, 0.5348], ["Si", 0.1667, 0.667, 0.4971], ["Si", 0.3331, 0.9999, 0.4968], ["Si", 0.1668, 0.1667, 0.4974], ["Si", 0.3334, 0.5002, 0.4965], ["Si", 0.4998, 0.8332, 0.4966], ["Si", 0.4993, 0.3331, 0.497], ["Si", 0.6665, 0.6669, 0.497], ["Si", 0.8328, 0.9997, 0.4965], ["Si", 0.6664, 0.1663, 0.497], ["Si", 0.8338, 0.5003, 0.4963], ["Si", 1.0, 0.8332, 0.4969], ["Si", 1.0, 0.3331, 0.4969], ["C", 0.1667, 0.5, 0.4843], ["C", 0.3333, 0.8333, 0.4843], ["C", 0.1667, 1.0, 0.4843], ["C", 0.3333, 0.3333, 0.4843], ["C", 0.5, 0.6667, 0.4843], ["C", 0.5, 0.1667, 0.4843], ["C", 0.6667, 0.5, 0.4843], ["C", 0.8333, 0.8333, 0.4843], ["C", 0.6667, 1.0, 0.4843], ["C", 0.8333, 0.3333, 0.4843], ["C", 0.0, 0.6667, 0.4843], ["C", 0.0, 0.1667, 0.4843], ["Si", 0.1667, 0.5, 0.4465], ["Si", 0.3333, 0.8333, 0.4465], ["Si", 0.1667, 1.0, 0.4465], ["Si", 0.3333, 0.3333, 0.4465], ["Si", 0.5, 0.6667, 0.4465], ["Si", 0.5, 0.1667, 0.4465], ["Si", 0.6667, 0.5, 0.4465], ["Si", 0.8333, 0.8333, 0.4465], ["Si", 0.6667, 1.0, 0.4465], ["Si", 0.8333, 0.3333, 0.4465], ["Si", 0.0, 0.6667, 0.4465], ["Si", 0.0, 0.1667, 0.4465], ["C", 0.1667, 0.6667, 0.4339], ["C", 0.3333, 0.0, 0.4339], ["C", 0.1667, 0.1667, 0.4339], ["C", 0.3333, 0.5, 0.4339], ["C", 0.5, 0.8333, 0.4339], ["C", 0.5, 0.3333, 0.4339], ["C", 0.6667, 0.6667, 0.4339], ["C", 0.8333, 0.0, 0.4339], ["C", 0.6667, 0.1667, 0.4339], ["C", 0.8333, 0.5, 0.4339], ["C", 0.0, 0.8333, 0.4339], ["C", 0.0, 0.3333, 0.4339], ["Si", 0.1667, 0.6667, 0.3962], ["Si", 0.3333, 0.0, 0.3962], ["Si", 0.1667, 0.1667, 0.3962], ["Si", 0.3333, 0.5, 0.3962], ["Si", 0.5, 0.8333, 0.3962], ["Si", 0.5, 0.3333, 0.3962], ["Si", 0.6667, 0.6667, 0.3962], ["Si", 0.8333, 0.0, 0.3962], ["Si", 0.6667, 0.1667, 0.3962], ["Si", 0.8333, 0.5, 0.3962], ["Si", 0.0, 0.8333, 0.3962], ["Si", 0.0, 0.3333, 0.3962], ["C", 1.0, 0.5, 0.3837], ["C", 0.1667, 0.8333, 0.3837], ["C", 0.0, 0.0, 0.3837], ["C", 0.1667, 0.3333, 0.3837], ["C", 0.3333, 0.6667, 0.3837], ["C", 0.3333, 0.1667, 0.3837], ["C", 0.5, 0.5, 0.3837], ["C", 0.6667, 0.8333, 0.3837], ["C", 0.5, 1.0, 0.3837], ["C", 0.6667, 0.3333, 0.3837], ["C", 0.8333, 0.6667, 0.3837], ["C", 0.8333, 0.1667, 0.3837], ["Si", 1.0, 0.5, 0.3459], ["Si", 0.1667, 0.8333, 0.3459], ["Si", 0.0, 0.0, 0.3459], ["Si", 0.1667, 0.3333, 0.3459], ["Si", 0.3333, 0.6667, 0.3459], ["Si", 0.3333, 0.1667, 0.3459], ["Si", 0.5, 0.5, 0.3459], ["Si", 0.6667, 0.8333, 0.3459], ["Si", 0.5, 1.0, 0.3459], ["Si", 0.6667, 0.3333, 0.3459], ["Si", 0.8333, 0.6667, 0.3459], ["Si", 0.8333, 0.1667, 0.3459], ["C", 0.1667, 0.6667, 0.3334], ["C", 0.3333, 0.0, 0.3334], ["C", 0.1667, 0.1667, 0.3334], ["C", 0.3333, 0.5, 0.3334], ["C", 0.5, 0.8333, 0.3334], ["C", 0.5, 0.3333, 0.3334], ["C", 0.6667, 0.6667, 0.3334], ["C", 0.8333, 0.0, 0.3334], ["C", 0.6667, 0.1667, 0.3334], ["C", 0.8333, 0.5, 0.3334], ["C", 0.0, 0.8333, 0.3334], ["C", 0.0, 0.3333, 0.3334], ["H", 0.1667, 0.6667, 0.312], ["H", 0.3333, 0.0, 0.312], ["H", 0.1667, 0.1667, 0.312], ["H", 0.3333, 0.5, 0.312], ["H", 0.5, 0.8333, 0.312], ["H", 0.5, 0.3333, 0.312], ["H", 0.6667, 0.6667, 0.312], ["H", 0.8333, 0.0, 0.312], ["H", 0.6667, 0.1667, 0.312], ["H", 0.8333, 0.5, 0.312], ["H", 0.0, 0.8333, 0.312], ["H", 0.0, 0.3333, 0.312], ["Si", 0.9986, 0.5017, 0.0001], ["Si", 0.1692, 0.8335, 0.9998], ["Si", 0.0042, 0.001, 1.0], ["Si", 0.168, 0.3353, 0.0006], ["Si", 0.3323, 0.6701, 0.9993], ["Si", 0.3345, 0.1684, 0.9993], ["Si", 0.5055, 0.5052, 0.9992], ["Si", 0.6668, 0.8318, 0.0027], ["Si", 0.5024, 0.9992, 0.0003], ["Si", 0.6632, 0.3303, 0.998], ["Si", 0.8342, 0.6651, 0.0011], ["Si", 0.8302, 0.1613, 0.9999], ["C", 0.166, 0.6663, 0.0129], ["C", 0.3355, 0.0019, 0.0119], ["C", 0.1687, 0.1686, 0.0127], ["C", 0.3359, 0.5031, 0.0112], ["C", 0.5001, 0.8329, 0.0132], ["C", 0.5, 0.3354, 0.0116], ["C", 0.6692, 0.6668, 0.0135], ["C", 0.8361, 0.9989, 0.0129], ["C", 0.6671, 0.167, 0.0123], ["C", 0.8304, 0.4969, 0.0123], ["C", 0.0019, 0.8332, 0.0121], ["C", 0.9989, 0.3326, 0.0113], ["Si", 0.1665, 0.6667, 0.0502], ["Si", 0.3339, 0.0006, 0.0499], ["Si", 0.1673, 0.167, 0.0503], ["Si", 0.3341, 0.5007, 0.0497], ["Si", 0.4995, 0.8332, 0.0505], ["Si", 0.4999, 0.3337, 0.0497], ["Si", 0.667, 0.6662, 0.0507], ["Si", 0.8342, 0.9999, 0.0504], ["Si", 0.6666, 0.167, 0.0499], ["Si", 0.8322, 0.4989, 0.05], ["Si", 0.0003, 0.8332, 0.0501], ["Si", 0.9994, 0.333, 0.0498], ["C", 0.1667, 0.5, 0.0627], ["C", 0.3333, 0.8333, 0.0627], ["C", 0.1667, 1.0, 0.0627], ["C", 0.3333, 0.3333, 0.0627], ["C", 0.5, 0.6667, 0.0627], ["C", 0.5, 0.1667, 0.0627], ["C", 0.6667, 0.5, 0.0627], ["C", 0.8333, 0.8333, 0.0627], ["C", 0.6667, 1.0, 0.0627], ["C", 0.8333, 0.3333, 0.0627], ["C", 0.0, 0.6667, 0.0627], ["C", 0.0, 0.1667, 0.0627], ["Si", 0.1667, 0.5, 0.1005], ["Si", 0.3333, 0.8333, 0.1005], ["Si", 0.1667, 1.0, 0.1005], ["Si", 0.3333, 0.3333, 0.1005], ["Si", 0.5, 0.6667, 0.1005], ["Si", 0.5, 0.1667, 0.1005], ["Si", 0.6667, 0.5, 0.1005], ["Si", 0.8333, 0.8333, 0.1005], ["Si", 0.6667, 1.0, 0.1005], ["Si", 0.8333, 0.3333, 0.1005], ["Si", 0.0, 0.6667, 0.1005], ["Si", 0.0, 0.1667, 0.1005], ["C", 0.1667, 0.6667, 0.1131], ["C", 0.3333, 0.0, 0.1131], ["C", 0.1667, 0.1667, 0.1131], ["C", 0.3333, 0.5, 0.1131], ["C", 0.5, 0.8333, 0.1131], ["C", 0.5, 0.3333, 0.1131], ["C", 0.6667, 0.6667, 0.1131], ["C", 0.8333, 0.0, 0.1131], ["C", 0.6667, 0.1667, 0.1131], ["C", 0.8333, 0.5, 0.1131], ["C", 0.0, 0.8333, 0.1131], ["C", 0.0, 0.3333, 0.1131], ["Si", 0.1667, 0.6667, 0.1508], ["Si", 0.3333, 0.0, 0.1508], ["Si", 0.1667, 0.1667, 0.1508], ["Si", 0.3333, 0.5, 0.1508], ["Si", 0.5, 0.8333, 0.1508], ["Si", 0.5, 0.3333, 0.1508], ["Si", 0.6667, 0.6667, 0.1508], ["Si", 0.8333, 0.0, 0.1508], ["Si", 0.6667, 0.1667, 0.1508], ["Si", 0.8333, 0.5, 0.1508], ["Si", 0.0, 0.8333, 0.1508], ["Si", 0.0, 0.3333, 0.1508], ["C", 1.0, 0.5, 0.1632], ["C", 0.1667, 0.8333, 0.1632], ["C", 0.0, 0.0, 0.1632], ["C", 0.1667, 0.3333, 0.1632], ["C", 0.3333, 0.6667, 0.1632], ["C", 0.3333, 0.1667, 0.1632], ["C", 0.5, 0.5, 0.1632], ["C", 0.6667, 0.8333, 0.1632], ["C", 0.5, 1.0, 0.1632], ["C", 0.6667, 0.3333, 0.1632], ["C", 0.8333, 0.6667, 0.1632], ["C", 0.8333, 0.1667, 0.1632], ["Si", 1.0, 0.5, 0.201], ["Si", 0.1667, 0.8333, 0.201], ["Si", 0.0, 0.0, 0.201], ["Si", 0.1667, 0.3333, 0.201], ["Si", 0.3333, 0.6667, 0.201], ["Si", 0.3333, 0.1667, 0.201], ["Si", 0.5, 0.5, 0.201], ["Si", 0.6667, 0.8333, 0.201], ["Si", 0.5, 1.0, 0.201], ["Si", 0.6667, 0.3333, 0.201], ["Si", 0.8333, 0.6667, 0.201], ["Si", 0.8333, 0.1667, 0.201], ["C", 0.1667, 0.6667, 0.2136], ["C", 0.3333, 0.0, 0.2136], ["C", 0.1667, 0.1667, 0.2136], ["C", 0.3333, 0.5, 0.2136], ["C", 0.5, 0.8333, 0.2136], ["C", 0.5, 0.3333, 0.2136], ["C", 0.6667, 0.6667, 0.2136], ["C", 0.8333, 0.0, 0.2136], ["C", 0.6667, 0.1667, 0.2136], ["C", 0.8333, 0.5, 0.2136], ["C", 0.0, 0.8333, 0.2136], ["C", 0.0, 0.3333, 0.2136], ["H", 0.1667, 0.6667, 0.235], ["H", 0.3333, 0.0, 0.235], ["H", 0.1667, 0.1667, 0.235], ["H", 0.3333, 0.5, 0.235], ["H", 0.5, 0.8333, 0.235], ["H", 0.5, 0.3333, 0.235], ["H", 0.6667, 0.6667, 0.235], ["H", 0.8333, 0.0, 0.235], ["H", 0.6667, 0.1667, 0.235], ["H", 0.8333, 0.5, 0.235], ["H", 0.0, 0.8333, 0.235], ["H", 0.0, 0.3333, 0.235], ["O", 0.1718, 0.3314, 0.9672], ["O", 0.4904, 0.8415, 0.9256], ["Nb", 0.8425, 0.5056, 0.5991], ["O", 0.467, 0.6717, 0.6222], ["O", 0.3806, 0.3614, 0.6233], ["O", 0.7575, 0.388, 0.7332], ["O", 0.6451, 0.3191, 0.9659], ["O", 0.2045, 0.4621, 0.6352], ["O", 0.8399, 0.1532, 0.5796], ["O", 0.6045, 0.2184, 0.7752], ["O", 0.5056, 0.9887, 0.9674], ["Nb", 0.024, 0.0324, 0.6553], ["O", 0.5068, 0.3243, 0.6744], ["O", 0.9987, 0.3343, 0.6812], ["Nb", 0.7374, 0.686, 0.8856], ["O", 0.5155, 0.9596, 0.751], ["O", 0.1758, 0.855, 0.5804], ["O", 0.7335, 0.297, 0.6811], ["O", 0.8301, 0.6504, 0.5794], ["Nb", 0.6533, 0.1806, 0.8119], ["O", 0.809, 0.1275, 0.9678], ["O", 0.9417, 0.6435, 0.6295], ["Nb", 0.6755, 0.4194, 0.7052], ["O", 0.0731, 0.1862, 0.8695], ["O", 0.9913, 0.1467, 0.6262], ["O", 0.3418, 0.1508, 0.5807], ["Nb", 0.4779, 0.6149, 0.7209], ["O", 0.8574, 0.8682, 0.632], ["O", 0.6586, 0.1291, 0.9239], ["Nb", 0.1636, 0.1844, 0.9462], ["O", 0.314, 0.5161, 0.6954], ["Nb", 0.4297, 0.8034, 0.7818], ["Sc", 0.5111, 0.2031, 0.9355], ["Nb", 0.952, 0.5944, 0.9372], ["O", 0.1802, 0.2152, 0.6696], ["O", 0.2939, 0.2633, 0.9176], ["Nb", 0.6139, 0.15, 0.7425], ["O", 0.162, 0.007, 0.6281], ["Sc", 0.5578, 0.0491, 0.8865], ["Nb", 0.5434, 0.3651, 0.6381], ["O", 0.2996, 0.9686, 0.6806], ["Nb", 0.6713, 0.9888, 0.9426], ["O", 0.9906, 0.5105, 0.9677], ["O", 0.4155, 0.6925, 0.8162], ["Nb", 0.5879, 0.3357, 0.8592], ["O", 0.3283, 0.1732, 0.966], ["O", 0.8027, 0.5873, 0.6852], ["O", 0.4297, 0.8544, 0.8676], ["Nb", 0.4723, 0.1031, 0.6751], ["Nb", 0.8498, 0.0182, 0.6037], ["O", 0.5596, 0.4913, 0.7217], ["O", 0.6057, 0.7681, 0.7052], ["Nb", 0.4309, 0.6994, 0.853], ["O", 0.5963, 0.021, 0.6773], ["O", 0.4169, 0.3364, 0.858], ["O", 0.0051, 0.1378, 0.9223], ["O", 0.8839, 0.0527, 0.6753], ["O", 0.0261, 0.0145, 0.9674], ["O", 0.3624, 0.9977, 0.9238], ["Nb", 0.294, 0.9985, 0.6068], ["O", 0.1851, 0.3638, 0.5797], ["O", 0.4578, 0.147, 0.6358], ["O", 0.5475, 0.2415, 0.8948], ["O", 0.7399, 0.5328, 0.8698], ["O", 0.7569, 0.8851, 0.9242], ["O", 0.6017, 0.1574, 0.8518], ["Nb", 0.8475, 0.7021, 0.6527], ["O", 0.4848, 0.5031, 0.5795], ["O", 0.6634, 0.8235, 0.9696], ["O", 0.8602, 0.4449, 0.9177], ["O", 0.347, 0.6666, 0.5797], ["Nb", 0.1808, 0.3917, 0.6699], ["O", 0.9002, 0.8701, 0.8778], ["O", 0.971, 0.9861, 0.5793], ["O", 0.6506, 0.5739, 0.6415], ["Nb", 0.7926, 0.1591, 0.6881], ["O", 0.684, 0.3563, 0.5783], ["Nb", 0.6868, 0.6881, 0.9446], ["O", 0.7228, 0.38, 0.6267], ["O", 0.8323, 0.2323, 0.8091], ["O", 0.6626, 0.8493, 0.5796], ["O", 0.1786, 0.8344, 0.9673], ["O", 0.8294, 0.6617, 0.9676], ["O", 0.6348, 0.3547, 0.8231], ["O", 0.354, 0.8696, 0.6232], ["O", 0.1427, 0.6894, 0.9215], ["O", 0.7796, 0.1463, 0.7245], ["Nb", 0.3122, 0.821, 0.9407], ["O", 0.9875, 0.4938, 0.5799], ["O", 0.3282, 0.6877, 0.9672], ["Sc", 0.2696, 0.3382, 0.8809], ["O", 0.5368, 0.5365, 0.9665], ["O", 0.612, 0.7153, 0.8629], ["Nb", 0.3357, 0.4911, 0.6041], ["O", 0.2582, 0.7733, 0.7802], ["O", 0.4835, 0.982, 0.5794], ["Nb", 0.919, 0.0511, 0.8889], ["O", 0.7576, 0.0564, 0.881], ["O", 0.2994, 0.5309, 0.87], ["O", 0.5097, 0.1822, 0.7147], ["O", 0.6712, 0.9798, 0.6226], ["O", 0.5449, 0.9776, 0.8037], ["O", 0.8437, 0.6927, 0.9204], ["Nb", 0.4986, 0.8445, 0.6064], ["O", 0.9918, 0.8655, 0.6734], ["O", 0.4452, 0.6715, 0.7548], ["O", 0.5828, 0.6013, 0.913]]}, "definitions": "The barrier for holes is the channel's valence edge less the insulator's, and that for electrons is the insulator's conduction edge less the channel's. By our own rule, the glass's valence edge passes over one filled level for every 20 anions, which in oxides usually puts it 0.2 to 0.7 eV under the highest, and with nitrogen can put it further. Its conduction edge passes over up to as many empty levels that are spread over fewer than ten atoms.", "run_times": ["r²SCAN and HSE06 on the channel's crystal (8 atoms): 8 s on 16 vCPUs (Intel Xeon).", "melt, quench and vibrations of the glass with PET-MAD, 6 runs (102 atoms): 826 to 1,678 s each on 4 vCPUs (AMD EPYC, Intel Xeon).", "r²SCAN relaxation of the glass in the DFT code, 6 runs (102 atoms): 285 to 1,384 s each on 16 vCPUs (AMD EPYC, Intel Xeon).", "levels of the glass in the DFT code, once with HSE06 and twice with dielectric-dependent PBE0, 6 runs (102 atoms): 397 to 755 s each on 16 vCPUs (AMD EPYC, Intel Xeon).", "melt and quench of the insulator on the channel with PET-MAD, 10 runs (275 atoms): 909 to 4,362 s each on 16 vCPUs (AMD EPYC, Intel Xeon).", "r²SCAN relaxation of the stack in the DFT code, 10 runs (371 atoms): 316 to 991 s each on 16 vCPUs (Intel Xeon)."]}